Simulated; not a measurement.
{"formula": "Ba2GaTiTe5", "space_group": "Cmc2_1", "property": "magnetic ground state among collinear orders", "method": {"name": "r²SCAN+rVV10", "program": "dft", "known_error": "On insulators without a U in our tests, it told rightly whether a magnet has a net moment or is an antiferromagnet in 124 of 135, missed measured ordered moments by 0.4 μB on average, and gave an order to 9 of 22 that really have none. Its competing phases and elements may have used any of our builds. Put on one zero, their energies agreed within 0.13 meV per atom in nine of ten, but about one magnetic run in fifty ended in another state."}, "notes": ["The moments are spins alone, and a site's is that within a sphere whose radius is about 0.4 of its atom's shortest bond.", "A label such as Te2 counts that element's sites, in the structure's order.", "The values with spin–orbit coupling rest on a further run, with no atom moved and the spins started along c. All the others leave it out.", "Without a U, the gap in r²SCAN+rVV10 of a compound with moments on an open d shell can be several times too narrow."], "caution": "Some of these results are doubtful; see the notes after them.", "values": {"magnetic_order": "antiferromagnetic", "kind_of_order_is_decided_in_this_method": false, "net_moment_μB_per_formula_unit": 0.0, "site_moments_μB": {"Ti": [0.95, -0.95], "Te2": [0.03, -0.03], "Te4": [0.03, -0.03]}, "with_spin_orbit": {"sizes_of_spin_moments_μB": {"Ti": 0.95}}, "without_it_on_the_same_k_points": {"sizes_of_spin_moments_μB": {"Ti": 0.95}}, "list_of_orders": [{"order": "the ground state's order (spins opposed in none of the Ti–Ti pairs at 4.40 Å, all at 7.46 Å and all at 10.13 Å)", "energy_meV_per_magnetic_atom": -0.5}, {"order": "spins opposed in none of the Ti–Ti pairs at 4.40 Å, half at 7.46 Å and all at 10.13 Å", "energy_meV_per_magnetic_atom": -0.3}, {"order": "spins opposed in none of the Ti–Ti pairs at 4.40 Å, all at 7.46 Å and none at 10.13 Å", "energy_meV_per_magnetic_atom": -0.2}, {"order": "spins opposed in none of the Ti–Ti pairs at 4.40 Å, half at 7.46 Å and none at 10.13 Å", "energy_meV_per_magnetic_atom": -0.1}, {"order": "parallel spins", "energy_meV_per_magnetic_atom": 0}, {"order": "spins opposed in all of the Ti–Ti pairs at 4.40 Å, half at 7.46 Å and half at 10.13 Å", "energy_meV_per_magnetic_atom": 31}]}, "structure": {"cell": {"a": 4.405, "b": 19.767, "c": 13.873}, "sites": [["Ba", "4a", 0, 0.1243, 0], ["Ba", "4a", 0, 0.1328, 0.3787], ["Ga", "4a", 0, 0.4383, 0.2619], ["Ti", "4a", 0, 0.2089, 0.6699], ["Te", "4a", 0, 0.0535, 0.6516], ["Te", "4a", 0, 0.2964, 0.0412], ["Te", "4a", 0, 0.308, 0.3125], ["Te", "4a", 0, 0.3467, 0.6871], ["Te", "4a", 0, 0.5018, 0.4234]], "relaxed_in": "r²SCAN+rVV10", "starting_structure": "a calculated one from the Alexandria database"}, "ground_state": {"method": "r²SCAN+rVV10", "program": "dft", "energy_above_hull_meV_per_atom": 36}, "notes_on_the_results": {"notes": ["By their coarse meshes of k-points, the list's energies can be several meV off.", "The magnetic order is undecided, since the lowest states are too close to rank with confidence. One of them has a net moment of 1.0 μB per formula unit, and the values are for another. Spins are parallel out to 4.40 Å, and opposed in all of the Ti–Ti pairs at 7.46 Å and in none at 8.81 Å. The spins form (010) layers 1.6 to 8.3 Å apart, two up and two down.", "This is the lowest state found from nine collinear starts. The list's distances and energies, per Ti, are from rougher runs with fewer k-points, on the structure relaxed from parallel spins. With the full k-points, and relaxed only where that promised a gain, this state lies 0.4 meV per Ti below parallel spins. Relaxing this order promised next to no gain, so its structure is the one to which the parallel start relaxed. The list leaves out further states, from −0.1 up."]}}